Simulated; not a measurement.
{"formula": "BaBi2O5", "space_group": "Cmcm", "property": "phonon spectrum", "method": {"name": "harmonic phonons by finite displacements in r²SCAN", "program": "Our DFT code for the forces and phonopy 4.13 for the interpolation, with our own scripts for the force constants and sums", "known_error": "In our tests of r²SCAN, 11 of 136 crystals with a measured structure had an imaginary mode, and in 7 crystals whose lowest mode was at 20i to 73i cm⁻¹, VASP's lay within 9 cm⁻¹ of it."}, "notes": ["The force constants are from frozen waves at 6 distinct wavevectors, on a superlattice that is at least 8 Å across.", "The electrons are smeared by 0.15 eV, which weakens any anomaly that comes from the Fermi surface.", "The zone's boundary is listed only where a wave doubles the cell.", "In a metal an imaginary mode can depend on the functional: in our test on a compound without moments, one of about 70i cm⁻¹ in r²SCAN was a real 75 in PBEsol.", "The k-points can move a metal's low modes far: in our tests a denser mesh raised one by half in one metal, and made a large imaginary one real in another.", "The dispersion's lines are in the reciprocal axes of the conventional cell, and run from Γ up to the wave that doubles the primitive cell. A point with * is interpolated, which is least sure for the lowest branches, and can make a real mode imaginary. On a superlattice under 10 Å across, a low mode with * can be off by half or more, as one was in our test of HfVGe.", "A negative frequency is an imaginary one.", "Wavevectors q are in the reciprocal axes of the conventional cell. After ≡ comes the shortest equivalent one.", "The vibrations are calculated without spin–orbit coupling, which can shift them with such heavy atoms."], "caution": "Some of these results are doubtful; see the notes after them.", "values": {"has_imaginary_modes": true, "most_imaginary_frequency_cm-1": -452, "most_imaginary_at": "Γ", "highest_frequency_cm-1": 510, "optical_frequencies_at_gamma_cm-1": [-452, 50, 51, 65, 77, 78, 86, 90, 90, 99, 104, 107, 113, 137, 159, 163, 185, 189, 194, 213, 216, 224, 245, 245, 249, 251, 263, 264, 267, 288, 298, 323, 324, 328, 354, 356, 370, 387, 389, 389, 431, 440, 457, 483, 504], "frequencies_at_zone_boundary_cm-1": {"q = (1/2, 1/2, 0)": [-400, -249, 43, 67, 69, 76, 77, 83, 89, 97, 98, 111, 114, 116, 139, 141, 153, 156, 157, 159, 159, 172, 183, 183, 222, 230, 240, 243, 249, 270, 287, 290, 294, 314, 318, 338, 341, 360, 379, 383, 393, 419, 425, 427, 435, 447, 462, 477], "q = (1/2, 1/2, 1/2)": [-313, -313, 52, 52, 72, 72, 81, 81, 88, 88, 102, 102, 133, 133, 135, 135, 154, 154, 156, 156, 166, 166, 184, 184, 220, 220, 241, 241, 268, 268, 290, 290, 306, 306, 319, 319, 366, 366, 372, 372, 415, 415, 424, 424, 438, 438, 473, 473], "q = (1, 0, 0) ≡ (0, 1, 0)": [-255, -172, 27, 54, 54, 56, 57, 62, 69, 74, 81, 87, 87, 96, 96, 111, 138, 140, 142, 145, 188, 192, 209, 213, 213, 225, 227, 230, 283, 289, 297, 297, 302, 314, 325, 330, 331, 338, 350, 363, 383, 390, 390, 427, 438, 456, 482, 510], "q = (1, 0, 1/2) ≡ (0, 1, 1/2)": [-203, -203, 43, 43, 52, 52, 64, 64, 66, 66, 81, 81, 92, 92, 113, 113, 132, 132, 146, 146, 189, 189, 215, 215, 220, 220, 225, 225, 286, 286, 296, 296, 304, 304, 330, 330, 333, 333, 355, 355, 385, 385, 428, 428, 433, 433, 502, 502], "q = (0, 0, 1/2)": [-136, -136, 31, 31, 31, 31, 69, 69, 78, 78, 90, 90, 92, 92, 103, 103, 132, 132, 162, 162, 191, 191, 209, 209, 222, 222, 245, 245, 258, 258, 264, 264, 300, 300, 325, 325, 340, 340, 363, 363, 392, 392, 428, 428, 435, 435, 497, 497]}, "dispersion_cm-1": {"(ζ, 0, 0)": {"ζ = 0": [-452, 0, 0, 0, 50, 51, 65, 77, 78, 86, 90, 90, 99, 104, 107, 113, 137, 159, 163, 185, 189, 194, 213, 216, 224, 245, 245, 249, 251, 263, 264, 267, 288, 298, 323, 324, 328, 354, 356, 370, 387, 389, 389, 431, 440, 457, 483, 504], "ζ = 1/2*": [-400, -251, 51, 67, 69, 71, 75, 82, 95, 96, 100, 108, 114, 115, 135, 137, 151, 153, 156, 168, 172, 176, 177, 178, 218, 232, 235, 249, 252, 272, 283, 288, 292, 314, 326, 332, 347, 348, 380, 387, 393, 419, 424, 428, 435, 447, 462, 477], "ζ = 1": [-255, -172, 27, 54, 54, 56, 57, 62, 69, 74, 81, 87, 87, 96, 96, 111, 138, 140, 142, 145, 188, 192, 209, 213, 213, 225, 227, 230, 283, 289, 297, 297, 302, 314, 325, 330, 331, 338, 350, 363, 383, 390, 390, 427, 438, 456, 482, 510]}, "(0, ζ, 0)": {"ζ = 0": [-452, 0, 0, 0, 50, 51, 65, 77, 78, 86, 90, 90, 99, 104, 107, 113, 137, 159, 163, 185, 189, 194, 213, 216, 224, 245, 245, 249, 251, 263, 264, 267, 288, 298, 323, 324, 328, 354, 356, 370, 387, 389, 389, 431, 440, 457, 483, 504], "ζ = 1/2*": [-389, 17, 29, 47, 53, 56, 60, 65, 72, 79, 83, 88, 94, 95, 116, 124, 131, 144, 154, 155, 189, 193, 209, 219, 219, 225, 232, 255, 276, 277, 281, 290, 299, 301, 309, 326, 330, 334, 362, 377, 378, 384, 398, 429, 439, 456, 482, 507], "ζ = 1": [-255, -172, 27, 54, 54, 56, 57, 62, 69, 74, 81, 87, 87, 96, 96, 111, 138, 140, 142, 145, 188, 192, 209, 213, 213, 225, 227, 230, 283, 289, 297, 297, 302, 314, 325, 330, 331, 338, 350, 363, 383, 390, 390, 427, 438, 456, 482, 510]}, "(0, 0, ζ)": {"ζ = 0": [-452, 0, 0, 0, 50, 51, 65, 77, 78, 86, 90, 90, 99, 104, 107, 113, 137, 159, 163, 185, 189, 194, 213, 216, 224, 245, 245, 249, 251, 263, 264, 267, 288, 298, 323, 324, 328, 354, 356, 370, 387, 389, 389, 431, 440, 457, 483, 504], "ζ = 1/4*": [-370, 16, 16, 38, 44, 44, 70, 80, 83, 85, 85, 87, 91, 98, 103, 125, 136, 159, 163, 186, 190, 193, 213, 216, 219, 242, 245, 245, 250, 263, 264, 266, 285, 295, 323, 327, 335, 349, 362, 363, 391, 391, 398, 432, 438, 456, 487, 503], "ζ = 1/2": [-136, -136, 31, 31, 31, 31, 69, 69, 78, 78, 90, 90, 92, 92, 103, 103, 132, 132, 162, 162, 191, 191, 209, 209, 222, 222, 245, 245, 258, 258, 264, 264, 300, 300, 325, 325, 340, 340, 363, 363, 392, 392, 428, 428, 435, 435, 497, 497]}}, "density_of_states": {"bin_width_cm-1": 40, "percent_of_modes": [1, 12, 13, 10, 8, 7, 8, 9, 8, 8, 6, 5, 2], "percent_imaginary": 4.0}, "mean_frequency_cm-1": null, "zero_point_energy_meV_per_atom": null, "vibrational_entropy_J_per_K_mol_atoms": null, "isochoric_heat_capacity_J_per_K_mol_atoms": null}, "structure": {"cell": {"a": 4.299, "b": 11.765, "c": 11.184}, "sites": [["Ba", "4c", 0, 0.0956, 0.25], ["Bi", "8f", 0, 0.3629, 0.0569], ["O", "4c", 0, 0.3268, 0.25], ["O", "8f", 0, 0.1778, 0.5104], ["O", "8f", 0, 0.4522, 0.611]], "relaxed_in": "r²SCAN", "starting_structure": "a calculated one from the Alexandria database"}, "ground_state": {"method": "r²SCAN", "program": "our DFT code", "energy_above_hull_meV_per_atom": 79, "magnetic_order": "none"}, "notes_on_the_results": {"notes": ["The imaginary modes weren't calculated again with more k-points, although too few can make one where the bands are steep.", "There are imaginary modes at 6 of the 6 wavevectors that were calculated. The lowest calculated mode is 452i cm⁻¹ at Γ. It has 100% of its kinetic energy on O. O moves furthest. So the crystal, as calculated, would distort at 0 K.", "The sums over the modes don't count as values, since they need every mode to be real. With every imaginary mode, which is 4.0% of all, taken as a real one of the same size, the sums over the zone give a mean frequency of 235 cm⁻¹, a zero-point energy of 43.7 meV per atom, and at 298 K an entropy of 28.4 and a heat capacity of 21.9 J/(K·mol of atoms).", "It's calculated as a metal, without LO–TO splitting, so if the real crystal has a gap, the top of each band of modes may be too low.", "The remaining notes are on the crystal's structure and ground state.", "Learned potentials relaxed some other structures of this formula and put them higher, and DFT didn't calculate them, so one may still be lower.", "The ground state's bands, in r²SCAN, touch or overlap only slightly, and that functional can close a real gap."]}, "run_times": {"this_property": ["Our DFT code, r²SCAN single point (16 atoms, 192 k-points): 32 s on 4 vCPUs (AMD EPYC).", "Our DFT code, r²SCAN single point, 65 runs: from 15 s (16 atoms, 192 k-points) to 78 s (32 atoms, 96 k-points) on 16 vCPUs, summing to 49 min.", "phonopy, phonon spectrum and thermal properties from given force constants (16 atoms): 2 s on 4 vCPUs (AMD EPYC).", "phonopy, phonon density of states from given force constants (16 atoms): 1 s on 4 vCPUs (AMD EPYC).", "phonopy, phonon dispersion from given force constants (16 atoms): 2 s on 4 vCPUs (AMD EPYC).", "Together these used 13 vCPU-hours."]}}